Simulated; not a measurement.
{"formula": "ZnS", "space_group": "P6_3mc", "property": "point defect", "of": {"defect": "Zn on S's site", "site": ["S", "2b", "1/3", "2/3", 0.9581]}, "method": {"name": "HSE06 supercell at one k-point, with the atoms relaxed from where r²SCAN left them after a search in PBEsol, and corrected for its size, with r²SCAN's changes of energy in a larger supercell of 192 atoms", "program": "VASP 6.6.1, with our DFT code for the band gap and the permittivities, and pydefect 0.10.1 for the correction", "known_error": "This sort of defect wasn't checked systematically, but donors' levels deeper than 0.1 eV were 0.3 eV from measured ones on average, and anion vacancies' 0.5 eV; those tests had no larger supercell and no relaxation in the hybrid."}, "notes": ["Only the nearest neighbours are listed, so longer bonds may be left out. An element's sites are numbered in the order in which the structure lists them.", "The remaining notes are on the crystal's structure and ground state.", "The gap in r²SCAN is typically 20 to 30% too narrow, by our tests."], "caution": "Some of these results are doubtful; see the notes after them.", "values": {"host_band_gap_eV": 3.39, "stable_charges": [2, 1, 0, -1], "further_charges_may_be_stable": true, "transition_levels": [{"charges": "+2/+1", "above_valence_band_eV": 1.86, "below_conduction_band_eV": 1.53}, {"charges": "+1/0", "above_valence_band_eV": 2.06, "below_conduction_band_eV": 1.33}, {"charges": "0/-1", "above_valence_band_eV": 2.92, "below_conduction_band_eV": 0.47}], "capture_of_a_carrier": {"charge_before": 1, "captures": "hole", "zero_phonon_line_eV": 1.86, "relaxation_energy_eV": 0.61, "mean_phonon_energy_meV": 25, "huang_rhys_factor": 24.8, "classical_barrier_to_nonradiative_capture_eV": 0.64, "emission_peak_if_radiative_eV": 1.25, "emission_width_at_300_K_eV": 0.43}}, "structure": {"cell": {"a": 3.81, "c": 18.689}, "sites": [["Zn", "2a", 0, 0, 0], ["Zn", "2b", "1/3", "2/3", 0.1668], ["Zn", "2b", "1/3", "2/3", 0.8332], ["S", "2a", 0, 0, 0.1251], ["S", "2b", "1/3", "2/3", 0.2916], ["S", "2b", "1/3", "2/3", 0.9581]], "relaxed_in": "r²SCAN", "starting_structure": "a calculated one from the Materials Project"}, "ground_state": {"method": "r²SCAN", "program": "our DFT code", "energy_above_hull_meV_per_atom": 0, "magnetic_order": "none"}, "notes_on_the_results": {"notes": ["Charges from +2 to −4 were calculated, in a supercell of 84 atoms whose images lie 10.1 Å apart. There, at one mean-value k-point, away from Γ, VASP relaxed 97 defect structures with PBEsol, and then, with r²SCAN, the best at each charge that the defect held. A relaxation stops, often at its first step in the second functional, once it is predicted to gain under 4 meV more in the first or 8 meV in the second, and that gain is counted. One that runs out of steps may have up to 50 meV left. The size correction (after Kumagai and Oba) uses a static permittivity of 8.4 to 8.6 by axis. Each of three sites of S had its own search through the charges. The numbers here are for the site S3, on which the defect costs least in r²SCAN, to within 0.05 eV, at a charge of 0.", "VASP then relaxed the perfect cell and seven of the defect's structures in HSE06, on the same lattice. The perfect cell's atoms moved by up to 0.01 Å, which gained 0.00 eV, and the defect's structures were given the same moves beforehand. The valence-band top is the perfect cell's highest level, moved by r²SCAN's step from its k-point to the true top, and the gap of 3.4 eV is HSE06's by our DFT code.", "With r²SCAN, VASP also relaxed the states that are stable or nearly so in a larger supercell, of 192 atoms whose images lie 15.2 Å apart, and corrected them likewise. That changed their energies by −0.05 eV at +2, +0.02 eV at +1, +0.07 eV at 0, +0.05 eV at −1, +0.29 eV at −2 and +0.33 eV at −3. HSE06 wasn't run in that cell, and its energies at those charges are given the same changes.", "As the Fermi level rises through the gap, the defect's charge seems to go from +2 to +1, then 0, then −1. (+2/+1) lies 1.86 eV above the valence-band top and 1.53 eV below the conduction-band bottom. (+1/0) lies 2.06 eV above the valence-band top and 1.33 eV below the conduction-band bottom. (0/−1) lies 2.92 eV above the valence-band top and 0.47 eV below the conduction-band bottom.", "Counting from the valence-band top, the study from r²SCAN's energies, in the same gap, has (+2/+1) at 1.75 eV; (+1/0) at 1.97 eV; (0/−1) at 2.80 eV.", "At a charge of −1, with one unpaired electron and 69% of the atoms' spin on three Zn, it has 4 Zn at 2.35 to 2.46 Å, where S had 4 Zn at 2.33 Å, and lies 0.3 Å off the site. At a charge of 0, it has 4 Zn at 2.44 to 2.47 Å, where S had 4 Zn at 2.33 Å. At a charge of +1, with one unpaired electron and 68% of the atoms' spin on three Zn, it has 4 Zn at 2.47 to 2.85 Å, where S had 4 Zn at 2.33 Å. At a charge of +2, it has 4 Zn at 2.80 to 2.83 Å, where S had 4 Zn at 2.33 Å.", "At a charge of −2 it can rearrange, but the best such structure that was found misses being stable by 0.15 eV where it comes nearest: it has 5 Zn at 2.30 to 2.54 Å, where S had 4 Zn at 2.33 Å, and one Zn atom has moved 1.4 Å towards the defect's site.", "The defect's own relaxation in HSE06 gained 0.02 eV at +2, 0.03 eV at +1, 0.04 eV at 0, 0.03 eV at −1, 0.03 eV at −2, 0.02 eV at −3 and 0.03 eV at −4.", "At a charge of +1 the defect can capture a hole from the valence-band top, which frees 1.86 eV. The atoms then move, by 4.5 amu^½ Å in mass-weighted distance, and give 0.61 eV to phonons, so the emission peaks at 1.25 eV. Of that relaxation, 0.08 eV is the correction for the cell's size, mostly for the ions' polarisation beyond it. The motion and its forces are only those within the cell. By the forces that set off that motion, the phonons' mean energy is 25 meV, and so the Huang–Rhys factor is 25. That makes the band 0.29 eV wide at half its height in the cold, and 0.43 eV at 300 K. The two states' parabolas cross 0.64 eV up, which is the classical barrier to capture without light. Any error in HSE06's gap passes into these energies. Stiff modes rule the phonons' mean energy, so the Huang–Rhys factor is a lower bound. In our one test, HSE06 put the emission of C in GaN 0.6 eV too low.", "The levels on the other sites are only for information, and are from r²SCAN's energies in the first supercell, counted from HSE06's valence-band top. On S2 it costs 0.03 eV less in mid-gap, and has (+2/+1) at 1.71 eV; (+1/0) at 1.93 eV; (0/−1) at 2.80 eV. On S1 it costs 0.01 eV more in mid-gap, and has (+2/+1) at 1.71 eV; (+1/0) at 1.94 eV; (0/−1) at 2.77 eV.", "The study in r²SCAN has these doubts, which the hybrid hasn't tested. A separate search, for the crystal's doping limits, found this defect lower in the first supercell, with a formation energy at the valence-band top of −0.77 eV at a charge of +4, though perhaps on another site. So a stable charge or a level may be missing or wrong here.", "The charge +1 is stable by only 0.10 eV, which is within this method's error, so it may not be stable at all. HSE06 often makes so wide a gap too narrow, by a few tenths of an eV or, in the widest, by over 2 eV, so levels may lie further from one edge or both than is given, and one just inside the true gap may be missed.", "Another form of this crystal is 1 meV per atom lower, so this one may be unstable to a distortion that this supercell can't hold."]}, "run_times": {"this_property": ["Our DFT code, r²SCAN single point (12 atoms, 72 k-points): 22 s on 4 vCPUs (Intel Xeon).", "Our DFT code, HSE06 single point (12 atoms, 72 k-points): 31 s on 16 vCPUs (AMD EPYC).", "Our DFT code, r²SCAN single point with band energies (12 atoms, 128 k-points, bands at 4 k-points): 31 s on 4 vCPUs (Intel Xeon).", "Our DFT code, r²SCAN DFPT Γ-point phonons, permittivity and Born charges with their ground state (12 atoms, 98 k-points, further k-points of its own for the field's response): 44 s on 16 vCPUs (AMD EPYC).", "pydefect, finite-size charge corrections, 109 runs: 2 to 4 s each on 4 vCPUs, summing to 4.5 min.", "Its runs, timed or not, include those on the perfect crystal, and the semilocal search for the defect's structures."]}}